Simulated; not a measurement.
{"material": "amorphous SiO₂/largely crystalline HfO₂ with an oxide layer of Tc", "family": "dipole layers between amorphous silica and largely crystalline hafnia", "design": {"dopant": "Tc", "codopant": null, "share": 50}, "added_cations_1e14_per_cm2": {"Tc": 7.26}, "method": "Learned potentials made this structure. NEP89 quenched the two films, and PET-MAD relaxed them, and then, with every mass set to 25 u, melted the middle of the stack at 5000 K, held it at 3200 K for 4.5 ps, cooled it to 1400 K in 9 ps and then to 100 K, and relaxed it. r²SCAN at 500 eV (PAW, Γ point, dipole correction) then relaxed it for up to 12 steps, towards 0.12 eV/Å. Atoms tagged 0 stayed where the potentials put them, and those tagged 2 moved as one body. The undoped stacks' and crystalline oxides' values were calculated beforehand in the DFT code, with the same PAW files. A threshold shift is the vacuum step of a blank, which is the same stack with a layer of HfO₂, less this stack's. In trials with Tc alone, no chain of bonds joined the silica to the hafnia in 8 of 11 cells. The shift of such a cell is that of two separate faces with the oxide between them, and not of a bonded gate stack.", "check_against_measurements": "This method missed its check: for six elements, differences between mean shifts were 0.32 V off, where 0.25 was allowed and predicting no change gives 0.44. That supports a large change's direction, and not its size. The other quantities are unchecked. No measured shift was compared for Tc.", "limits": "There is no silicon channel, gate metal or fixed charge, and the layer was put at the interface by hand. The potentials have no explicit long-range electrostatics. PET-MAD's energies favour large dipoles more than r²SCAN's do, so it probably exaggerates differences between layers. The slab's free faces can set its gap. The melt's height is fixed by an assumed volume for each oxide, which the added thickness mostly repeats.", "note": "This is one small glass. Its step scatters from glass to glass by 0.6 to 1.2 V, depending on the layer, so only the mean of many is a prediction. A state's shares are as the DFT code divides it among the atoms, and another division would give other shares.", "zero_of_the_shifts": "The blank only adds HfO₂ to HfO₂, which should shift nothing, yet its vacuum step lies 0.26 ± 0.05 V from that of the stack with no layer, for an unknown cause. So the zero of these shifts is unsure by about that much, and those from the blank were mostly more negative than the measured ones.", "r2SCAN": {"vacuum_step_hafnia_less_silica_eV": -1.912, "slab_gap_eV": 2.54, "highest_filled_state_shares": {"Si": 0.0, "O": 0.95, "Hf": 0.05, "Tc": 0.0}, "lowest_empty_state_shares": {"Si": 0.0, "O": 0.47, "Hf": 0.03, "Tc": 0.5}, "threshold_shift_V": -0.49, "largest_force_left_eV_per_angstrom": 0.28, "dopants": {"Tc": {"effective_coordination_number": 3.89, "oxygen_bond_angstrom": 1.715, "share_of_its_oxygens_on_Si": 0.12, "share_of_its_oxygens_on_Hf": 0.36}}, "Si_O_Si_bridges": 45, "oxygens_on_one_Si": 6, "O_O_bonds": 0}, "structure_from_the_learned_potentials": {"cell_angstrom": [10.5, 10.5, 32.0], "elements": "Si O O O O O Si Si Si O O Si O O O O Si O Si O O Si Si O O O Si O O Si O O Si Si O Si O Si O O Si Si Si O O O O O Si O O O O O O O O O Si O O O Si O Si O Si O O O Si O Hf Hf Hf O O O O O O O O O O O O Hf Hf Hf O O Hf Hf Hf O Hf Hf O Hf Hf O O O O O Hf O O O Hf Hf O Hf O O O Hf O Hf O O O O O O O O Hf O O O O O O Hf Hf Hf O Hf O O O O O Tc O Tc O O O O O O O O O O O O Tc Tc O Tc O O Tc O O O O O O Tc Tc O O O O O", "tags": "111000101110100101011000000101000111100011001001010100101011011010010101222211222112211111121122212121211122111121112212211112222212212122211122111111111111111111111111111111111111", "positions_angstrom": [[0.763, 8.067, 11.117], [9.446, 5.097, 9.527], [4.721, 9.663, 9.795], [1.648, 9.165, 5.407], [3.771, 7.743, 5.029], [7.476, 1.032, 5.67], [2.18, 3.052, 11.489], [8.667, 5.42, 8.083], [4.371, 7.251, 13.178], [2.799, 1.908, 14.923], [3.24, 2.393, 10.375], [5.131, 8.196, 5.816], [2.744, 10.004, 13.575], [7.151, 5.95, 7.964], [3.136, 3.356, 6.973], [2.886, 7.122, 13.743], [9.757, 3.975, 6.061], [0.625, 8.387, 12.704], [4.71, 3.02, 6.945], [5.865, 1.298, 10.266], [1.678, 4.581, 8.957], [0.182, 9.459, 6.023], [2.316, 7.725, 5.726], [6.136, 0.165, 7.692], [9.752, 8.157, 5.686], [8.655, 4.036, 7.25], [6.038, 0.501, 6.133], [3.697, 7.334, 9.724], [9.465, 2.635, 5.256], [0.516, 5.032, 10.053], [4.958, 1.707, 6.007], [1.26, 6.576, 5.306], [10.224, 6.617, 5.871], [3.714, 8.684, 10.61], [0.9, 6.483, 10.722], [4.858, 2.559, 10.06], [8.19, 1.192, 14.611], [5.891, 5.716, 6.975], [1.317, 1.88, 8.274], [0.708, 3.971, 6.778], [6.078, 10.475, 9.332], [4.658, 4.336, 12.346], [0.189, 0.71, 8.433], [9.818, 6.382, 7.442], [7.305, 7.027, 16.559], [0.458, 9.828, 7.599], [9.933, 0.17, 5.307], [5.375, 3.776, 10.999], [9.016, 1.282, 6.024], [6.143, 0.025, 13.255], [6.062, 6.858, 5.8], [10.128, 0.484, 9.919], [9.345, 1.273, 7.644], [4.539, 5.926, 7.866], [5.028, 5.89, 12.583], [2.402, 7.455, 7.336], [9.831, 8.543, 10.473], [9.585, 5.311, 5.133], [2.027, 0.982, 13.848], [3.045, 4.251, 12.146], [4.741, 8.423, 7.387], [4.404, 8.372, 12.028], [1.323, 9.202, 13.929], [5.104, 2.772, 8.489], [9.005, 9.946, 10.511], [5.697, 9.625, 5.31], [1.774, 3.389, 7.843], [2.091, 8.969, 10.677], [5.662, 4.224, 6.375], [5.036, 3.44, 13.631], [3.788, 7.325, 8.143], [7.55, 9.854, 9.76], [4.361, 4.443, 26.531], [7.861, 9.695, 26.549], [6.111, 1.778, 25.434], [7.861, 0.663, 25.157], [2.716, 9.621, 22.558], [4.816, 3.991, 19.678], [6.112, 8.401, 26.918], [4.362, 3.19, 24.946], [7.865, 8.445, 24.964], [3.82, 0.357, 17.833], [0.132, 9.99, 20.261], [6.109, 5.59, 26.964], [6.108, 0.344, 26.97], [2.573, 1.975, 23.399], [2.424, 5.47, 19.661], [1.033, 3.179, 22.768], [4.342, 8.552, 22.818], [6.286, 6.064, 21.724], [0.248, 5.76, 14.604], [4.361, 0.662, 25.149], [9.618, 6.321, 21.285], [2.386, 6.064, 21.676], [4.36, 9.697, 26.546], [0.86, 0.664, 25.15], [0.861, 4.444, 26.536], [7.664, 3.287, 22.857], [4.363, 8.442, 24.962], [4.037, 3.397, 15.325], [7.859, 4.443, 26.534], [0.932, 7.497, 21.298], [2.611, 0.347, 26.967], [4.658, 8.041, 17.949], [7.972, 10.084, 21.195], [2.5, 2.635, 19.411], [2.612, 7.033, 25.443], [9.607, 3.151, 26.909], [8.148, 5.044, 22.042], [7.728, 2.109, 21.259], [4.303, 2.843, 22.76], [0.946, 8.781, 22.881], [9.614, 8.403, 26.92], [7.974, 8.81, 22.79], [6.155, 1.89, 23.311], [9.856, 9.498, 17.629], [7.862, 5.918, 25.151], [9.61, 1.781, 25.438], [2.538, 7.203, 23.378], [9.612, 7.034, 25.444], [2.613, 5.592, 26.964], [9.833, 10.008, 22.852], [9.612, 7.391, 23.209], [6.185, 7.252, 23.33], [0.528, 5.066, 22.134], [2.612, 3.151, 26.902], [0.856, 3.191, 24.952], [9.612, 0.346, 26.971], [2.611, 1.78, 25.432], [7.86, 3.191, 24.949], [2.899, 4.224, 22.253], [9.611, 5.591, 26.964], [0.862, 5.916, 25.15], [7.831, 7.44, 21.333], [0.861, 8.442, 24.962], [6.197, 0.653, 21.282], [0.861, 9.698, 26.545], [6.112, 7.034, 25.442], [6.11, 3.149, 26.903], [9.542, 0.994, 21.323], [1.667, 8.427, 18.517], [9.696, 7.334, 19.382], [4.362, 5.916, 25.145], [2.611, 8.404, 26.916], [5.234, 9.195, 20.472], [5.39, 0.858, 17.542], [4.505, 1.644, 21.26], [5.788, 8.083, 19.187], [0.367, 3.586, 17.598], [0.616, 0.187, 14.258], [3.402, 4.106, 17.273], [5.335, 2.357, 16.607], [2.811, 4.919, 14.874], [1.294, 8.231, 15.223], [1.81, 1.859, 12.505], [5.786, 4.312, 22.538], [8.137, 3.682, 17.625], [7.663, 5.793, 14.178], [6.116, 10.201, 16.57], [6.223, 0.957, 19.085], [3.27, 4.054, 18.997], [0.092, 8.799, 18.953], [9.535, 2.313, 23.199], [7.778, 10.413, 13.609], [1.733, 6.271, 16.822], [7.188, 8.752, 18.583], [6.518, 6.404, 15.224], [8.738, 10.457, 12.03], [5.505, 5.115, 15.764], [6.106, 6.404, 19.644], [9.569, 4.704, 19.806], [6.004, 9.76, 22.83], [8.06, 8.942, 14.391], [9.502, 3.445, 18.579], [1.71, 6.343, 15.15], [9.428, 1.834, 19.258], [4.303, 6.877, 21.559], [0.709, 2.061, 21.268], [0.761, 3.755, 11.066], [5.42, 7.641, 14.414]]}, "structure_after_r2SCAN": {"cell_angstrom": [10.5, 10.5, 32.0], "elements": "Si O O O O O Si Si Si O O Si O O O O Si O Si O O Si Si O O O Si O O Si O O Si Si O Si O Si O O Si Si Si O O O O O Si O O O O O O O O O Si O O O Si O Si O Si O O O Si O Hf Hf Hf O O O O O O O O O O O O Hf Hf Hf O O Hf Hf Hf O Hf Hf O Hf Hf O O O O O Hf O O O Hf Hf O Hf O O O Hf O Hf O O O O O O O O Hf O O O O O O Hf Hf Hf O Hf O O O O O Tc O Tc O O O O O O O O O O O O Tc Tc O Tc O O Tc O O O O O O Tc Tc O O O O O", "tags": "111000101110100101011000000101000111100011001001010100101011011010010101222211222112211111121122212121211122111121112212211112222212212122211122111111111111111111111111111111111111", "positions_angstrom": [[0.792, 8.043, 11.124], [9.451, 5.096, 9.523], [4.771, 9.614, 9.829], [1.648, 9.165, 5.407], [3.771, 7.743, 5.029], [7.476, 1.032, 5.67], [2.152, 2.999, 11.476], [8.667, 5.42, 8.083], [4.41, 7.194, 13.226], [2.68, 1.909, 14.916], [3.227, 2.372, 10.36], [5.131, 8.196, 5.816], [2.731, 9.99, 13.616], [7.151, 5.95, 7.964], [3.136, 3.356, 6.973], [2.965, 7.128, 13.89], [9.757, 3.975, 6.061], [0.678, 8.313, 12.72], [4.71, 3.02, 6.945], [5.858, 1.275, 10.256], [1.682, 4.578, 8.958], [0.182, 9.459, 6.023], [2.316, 7.725, 5.726], [6.136, 0.165, 7.692], [9.752, 8.157, 5.686], [8.655, 4.036, 7.25], [6.038, 0.501, 6.133], [3.712, 7.315, 9.726], [9.465, 2.635, 5.256], [0.517, 5.017, 10.05], [4.958, 1.707, 6.007], [1.26, 6.576, 5.306], [10.224, 6.617, 5.871], [3.747, 8.644, 10.638], [0.916, 6.464, 10.718], [4.849, 2.532, 10.057], [8.252, 1.216, 14.631], [5.891, 5.716, 6.975], [1.317, 1.88, 8.274], [0.708, 3.971, 6.778], [6.099, 10.454, 9.329], [4.613, 4.251, 12.398], [0.189, 0.71, 8.433], [9.818, 6.382, 7.442], [7.559, 6.768, 16.369], [0.458, 9.828, 7.599], [9.933, 0.17, 5.307], [5.35, 3.705, 11.058], [9.016, 1.282, 6.024], [6.28, -0.177, 13.386], [6.062, 6.858, 5.8], [10.145, 0.488, 9.923], [9.345, 1.273, 7.644], [4.539, 5.926, 7.866], [4.979, 5.806, 12.618], [2.402, 7.455, 7.336], [9.862, 8.543, 10.498], [9.585, 5.311, 5.133], [1.964, 0.951, 13.833], [3.003, 4.169, 12.199], [4.741, 8.423, 7.387], [4.419, 8.303, 12.063], [1.324, 9.162, 13.944], [5.104, 2.772, 8.489], [9.033, 9.944, 10.511], [5.697, 9.625, 5.31], [1.774, 3.389, 7.843], [2.125, 8.946, 10.704], [5.662, 4.224, 6.375], [4.967, 3.384, 13.711], [3.788, 7.325, 8.143], [7.584, 9.854, 9.753], [3.901, 3.907, 26.767], [7.402, 9.16, 26.785], [5.651, 1.243, 25.67], [7.401, 0.128, 25.393], [2.228, 9.062, 22.848], [4.493, 3.536, 19.878], [5.653, 7.865, 27.155], [3.902, 2.654, 25.182], [7.405, 7.909, 25.2], [3.835, -0.221, 17.424], [-0.134, 9.282, 20.899], [5.649, 5.054, 27.2], [5.648, -0.191, 27.206], [2.142, 1.416, 23.626], [2.017, 4.835, 19.877], [0.608, 2.624, 22.999], [3.836, 7.986, 23.1], [5.828, 5.544, 21.907], [0.321, 5.752, 14.426], [3.901, 0.127, 25.385], [9.175, 5.705, 21.534], [1.98, 5.487, 21.903], [3.901, 9.161, 26.782], [0.401, 0.128, 25.386], [0.401, 3.909, 26.773], [7.175, 2.72, 23.08], [3.904, 7.907, 25.199], [3.961, 3.32, 15.4], [7.4, 3.907, 26.771], [0.499, 6.885, 21.555], [2.151, -0.189, 27.203], [4.824, 7.426, 17.62], [7.583, 9.512, 21.372], [2.3, 2.064, 19.335], [2.153, 6.497, 25.68], [9.148, 2.615, 27.146], [7.676, 4.503, 22.31], [7.273, 1.522, 21.494], [3.888, 2.251, 22.971], [0.432, 8.244, 23.085], [9.154, 7.868, 27.156], [7.483, 8.248, 22.987], [5.693, 1.383, 23.612], [10.048, 8.982, 18.172], [7.402, 5.383, 25.387], [9.15, 1.246, 25.674], [2.086, 6.617, 23.61], [9.153, 6.498, 25.681], [2.153, 5.056, 27.2], [9.287, 9.466, 23.221], [9.152, 6.839, 23.426], [5.742, 6.708, 23.55], [0.105, 4.503, 22.38], [2.152, 2.616, 27.138], [0.397, 2.655, 25.189], [9.152, -0.19, 27.207], [2.151, 1.244, 25.669], [7.401, 2.655, 25.185], [2.471, 3.652, 22.474], [9.151, 5.056, 27.201], [0.403, 5.38, 25.386], [7.407, 6.878, 21.525], [0.402, 7.906, 25.199], [5.786, 0.043, 21.174], [0.401, 9.162, 26.781], [5.652, 6.498, 25.679], [5.65, 2.613, 27.14], [9.109, 0.436, 21.657], [1.655, 7.753, 19.277], [9.47, 6.723, 19.621], [3.903, 5.38, 25.382], [2.151, 7.868, 27.153], [4.99, 8.772, 20.096], [5.336, 0.515, 17.42], [4.163, 1.092, 21.44], [5.69, 7.536, 19.053], [-0.012, 2.958, 17.931], [0.564, 0.128, 14.224], [3.216, 3.838, 17.411], [5.178, 2.071, 16.601], [2.813, 4.918, 15.023], [1.261, 8.198, 15.254], [1.77, 1.781, 12.459], [5.321, 3.768, 22.694], [7.766, 2.991, 17.858], [7.514, 5.431, 14.036], [6.39, 10.031, 16.566], [5.894, 0.636, 19.086], [2.99, 3.564, 19.111], [0.039, 8.138, 19.517], [9.084, 1.755, 23.429], [7.933, 10.376, 13.675], [1.438, 6.18, 16.85], [7.228, 8.038, 18.683], [6.554, 6.16, 15.186], [8.77, 10.461, 12.032], [5.502, 4.978, 15.89], [5.694, 5.937, 19.801], [9.084, 4.046, 20.09], [5.464, 9.158, 22.746], [8.377, 8.953, 14.456], [9.099, 2.784, 18.861], [1.675, 6.327, 15.201], [9.027, 1.172, 19.539], [3.863, 6.4, 21.758], [0.27, 1.521, 21.488], [0.748, 3.728, 11.051], [5.558, 7.502, 14.41]]}, "run_times": ["melt and quench of 2 cells with the learned potential PET-MAD, 64 runs (180 atoms): 2,883 to 8,793 s each on 4 vCPUs (AMD EPYC, Intel Xeon).", "r²SCAN relaxation, 114 runs (180 atoms): 167 to 1,161 s each on 16 vCPUs (AMD EPYC, Intel Xeon).", "HSE06 single point, 4 runs (180 atoms): 916 to 1,909 s each on 16 vCPUs (AMD EPYC, Intel Xeon).", "r²SCAN relaxation (180 atoms): 895 s on 16 vCPUs (AMD EPYC)."]}